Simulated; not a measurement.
{"formula": "Mg5Au3Sn", "space_group": "P6_3/mcm", "property": "optical response and colour of a metal", "method": {"name": "r²SCAN", "program": "dft", "known_error": "In our tests on 21 metals, its reflectance near 633 nm missed the measured one by 4 percentage points in the median, but by 19 to 28 in copper, TiN and AuAl₂, and in an earlier test by 38 in VN."}, "notes": ["The spectrum is that of independent particles, without local fields or spin–orbit coupling. The free electrons' damping isn't calculated, but taken as 0.1 eV. The transitions between bands are smeared by 0.1 eV, and their lifetimes, which would smooth peaks and dips, are left out.", "A reflectance is a flat surface's at normal incidence, and the colour is that of its mirror reflection in daylight. They and ε are means over polarisations. The film is free-standing and has that mean ε, and the sunlight is AM1.5G. The sphere is far smaller than the wavelength, and a value for a range is a mean over photon energy.", "r²SCAN puts the filled d bands of Au too high, so any transitions from them begin too low, in a true metal by some tenths of an eV.", "The lowest plasmon is taken as the first energy at which ε₁ rises through zero with an ε₂ under 2, or under 5 if that zero is sharp. The strongest peak of energy loss can lie far higher. Over 8 eV ε₁ often grazes zero, so the plasmon can be many eV wide, and another zero could have counted. Its energy hasn't been tested against measurement."], "values": {"unscreened_plasma_energy_of_free_electrons_eV": 5.19, "least_unscreened_plasma_energy_over_polarisations_eV": 4.99, "polarisation_of_plasmon_and_onset": "along c", "lowest_plasmon_eV": 11.02, "interband_onset_eV": null, "reflectance_percent": {"450 nm": 77, "550 nm": 81, "633 nm": 83, "650 nm": 83}, "permittivity_at_633_nm": {"ε1": -25, "ε2": 15}, "interband_ε2": {"0.5 eV": 188, "0.75 eV": 103, "1 eV": 59, "1.25 eV": 38, "1.5 eV": 31, "2 eV": 14, "3 eV": 6.7, "5 eV": 3.1}, "plasmonic_quality_−ε1/ε2_at_633_nm": 1.7, "colour_CIELAB": {"L*": 92, "a*": 0, "b*": 3, "C*": 3}, "sunlight_absorbed_by_an_opaque_piece_percent": 18, "daylight_through_a_10_nm_film_percent": 24, "width_of_hyperbolic_range_eV": 0.0, "absorption_of_a_small_sphere_in_water_um2_per_um3": {"400 to 700 nm": 12, "700 to 1350 nm": 1.8}, "mean_interband_ε2_from_800_to_2500_nm": 73}, "structure": {"cell": {"a": 8.19, "c": 6.005}, "sites": [["Mg", "4d", "1/3", "2/3", 0], ["Mg", "6g", 0.325, 0, 0.25], ["Au", "6g", 0.6467, 0, 0.25], ["Sn", "2b", 0, 0, 0]], "relaxed_in": "r²SCAN", "starting_structure": "a calculated one from the Alexandria database"}, "ground_state": {"method": "r²SCAN", "program": "dft", "energy_above_hull_meV_per_atom": 93, "magnetic_order": "none"}, "notes_on_the_results": {"notes": ["The free electrons' plasma energy is 5.19 eV (5.0 across c and 5.6 along c). The plasmon is given for light polarised along c, where the crystal conducts best. With the transitions between bands, the lowest plasmon lies at 11.02 eV, where that polarisation's ε₁ rises through zero and ε₂, with the free electrons' part, is 0.98.", "For light polarised along c, the ε₂ of the transitions between bands is already over 1 at 0.3 eV, the lowest energy that is looked at, so no onset is given. A clear window, in which it stays under 1 just above the plasmon, is looked for only where the plasmon lies under 5 eV.", "The absorption of a small sphere of it in water has no strong, clear peak between 0.5 and 5 eV, but rises to 168 μm² per μm³ by 5 eV. The sphere's plasmon needs ε₁ near −3.5 and a small ε₂."]}, "run_times": {"this_property": ["r²SCAN single point with independent-particle optics (18 atoms, 189 k-points, 224 bands, k·p interpolation between the k-points): 2.4 min on 4 vCPUs (Intel Xeon)."]}}